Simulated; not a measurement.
{"formula": "Pb2P3O10", "space_group": "Cm", "property": "plasma frequency and Fermi velocity", "method": {"name": "r²SCAN", "program": "The DFT code and BoltzTraP2 26.3.1", "known_error": "In our tests on 28 metals, its plasma frequencies missed the measured ones by 13% in the median and were mostly too high, most of all in the magnets Fe and FeSn, at 1.7 and 2.6 times the measured."}, "notes": ["BoltzTraP2 interpolated the bands from 320 irreducible k-points. The sums over the Fermi surface are at 300 K, without spin–orbit coupling. The plasma frequency is Drude's, unscreened. All electrons are taken to have one mean free path λ, which isn't calculated. Correlations that make electrons heavier are left out."], "structure": {"cell": {"a": 5.536, "b": 14.834, "c": 4.914, "beta": 98.26}, "sites": [["Pb", "4b", 0, 0.1473, 0], ["P", "2a", 0.4526, 0, 0.7524], ["P", "4b", 0.0789, 0.3405, 0.4602], ["O", "2a", 0.2585, 0, 0.9393], ["O", "2a", 0.7163, 0, 0.873], ["O", "4b", 0.1558, 0.2831, 0.7176], ["O", "4b", 0.2976, 0.3886, 0.3776], ["O", "4b", 0.3929, 0.0839, 0.5512], ["O", "4b", 0.4148, 0.2079, 0.231]], "relaxed_in": "r²SCAN", "starting_structure": "a calculated one from the Materials Project"}, "values": {"plasma_frequency_eV": 1.45, "rms_fermi_velocity_1e5_m_per_s": 1.82, "resistivity_times_mean_free_path_1e-16_ohm_m2": 44.1, "lowest_plasma_frequency_eV": 1.07, "highest_plasma_frequency_eV": 1.88, "resistivity_times_mean_free_path_along_best_axis_1e-16_ohm_m2": 26.9, "resistivity_times_mean_free_path_along_worst_axis_1e-16_ohm_m2": 74.6}, "ground_state": {"method": "r²SCAN", "program": "dft", "energy_above_hull_meV_per_atom": 64, "magnetic_order": "none"}, "notes_on_the_results": {"notes": ["The plasma frequency is 1.88 eV at 5° from [101], 1.28 along b and 1.07 at 12° from [10−1], with a root mean square of 1.45. On their own k-mesh, these sums have 0.32 states per eV and atom at the Fermi level.", "The resistivity times λ is 26.9 × 10⁻¹⁶ Ω m² at 4° from [101], 57.3 along b and 74.6 at 11° from [10−1], with a harmonic mean of 44.1."]}, "run_times": {"this_property": ["r²SCAN single point with band energies, 2 runs (15 atoms, 240 k-points): 58 s (bands at 128 k-points) and 1.9 min (bands at 320 k-points) on 4 vCPUs.", "r²SCAN single point with band energies (15 atoms, 240 k-points, bands at 320 k-points): 23 s on 16 vCPUs (AMD EPYC).", "BoltzTraP2, band interpolation and Boltzmann transport, 2 runs (15 atoms, 3 bands): 2 s (128 irreducible k-points) and 3 s (320 irreducible k-points) on 4 vCPUs (Intel Xeon).", "Together these used 18 vCPU-minutes."]}}